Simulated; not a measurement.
{"formula": "BeCdSi2P4", "space_group": "I-4", "property": "electric field gradients and quadrupole couplings", "method": {"name": "r²SCAN", "program": "dft", "known_error": "In our tests on 74 crystals, 83 quadrupole couplings of various elements lay typically 10% from the measured ones, and within 25% four times in five, though small ones can be far off."}, "notes": ["The gradients are for atoms at rest. Vzz is the tensor's principal value of largest size. A coupling is the size of eQVzz/h, for the isotope's tabulated quadrupole moment Q (Stone, IAEA, INDC(NDS)-0833, 2021). A site's number counts its element's sites in the structure's order.", "The remaining notes are on the crystal's structure and ground state.", "The gap in r²SCAN is typically 20 to 30% too narrow, by our tests."], "caution": "Some of these results are doubtful; see the notes after them.", "values": {"sites": {"Be": {"Vzz_1e21_V_per_m2": 0.138, "asymmetry": 0.0, "Vzz_axis": "along c", "isotope": "9Be", "quadrupole_coupling_size_MHz": 0.177, "highest_NQR_line_MHz": 0.088}, "Cd": {"Vzz_1e21_V_per_m2": 0.64, "asymmetry": 0.0}, "Si1": {"Vzz_1e21_V_per_m2": 1.0, "asymmetry": 0.0}, "Si2": {"Vzz_1e21_V_per_m2": -0.87, "asymmetry": 0.0}, "P": {"Vzz_1e21_V_per_m2": -5.63, "asymmetry": 0.98}}}, "structure": {"cell": {"a": 5.376, "c": 10.466}, "sites": [["Be", "2a", 0, 0, 0], ["Cd", "2c", 0, 0.5, 0.25], ["Si", "2b", 0, 0, 0.5], ["Si", "2d", 0, 0.5, 0.75], ["P", "8g", 0.2257, 0.2668, 0.8856]], "relaxed_in": "r²SCAN", "starting_structure": "a calculated one from the Open Quantum Materials Database"}, "ground_state": {"method": "r²SCAN", "program": "dft", "energy_above_hull_meV_per_atom": 48, "magnetic_order": "none"}, "notes_on_the_results": {"notes": ["Where the asymmetry is near 1, Vzz's sign and axis say little."]}, "run_times": {"this_property": ["r²SCAN single point with electric field gradients (8 atoms, 245 k-points): 8 s on 4 vCPUs (AMD EPYC)."]}}